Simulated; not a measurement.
{"formula": "Sc3AuC", "space_group": "Pm-3m", "property": "optical response and colour of a metal", "method": {"name": "r²SCAN", "program": "dft", "known_error": "In our tests on 21 metals, its reflectance near 633 nm missed the measured one by 4 percentage points in the median, but by 19 to 28 in copper, TiN and AuAl₂, and in an earlier test by 38 in VN."}, "notes": ["The spectrum is that of independent particles, without local fields or spin–orbit coupling. The free electrons' damping isn't calculated, but taken as 0.1 eV. The transitions between bands are smeared by 0.1 eV, and their lifetimes, which would smooth peaks and dips, are left out.", "A reflectance is a flat surface's at normal incidence, and the colour is that of its mirror reflection in daylight. They and ε are means over polarisations. The film is free-standing and has that mean ε, and the sunlight is AM1.5G. The sphere is far smaller than the wavelength, and a value for a range is a mean over photon energy.", "r²SCAN puts the filled d bands of Au too high, so any transitions from them begin too low, in a true metal by some tenths of an eV. These are the figures of the magnetic order that is given, and can change much with that order. The plasma energy and colour can be far off if the moments are false.", "The lowest plasmon is taken as the first energy at which ε₁ rises through zero with an ε₂ under 2, or under 5 if that zero is sharp. The strongest peak of energy loss can lie far higher. Over 8 eV ε₁ often grazes zero, so the plasmon can be many eV wide, and another zero could have counted. Its energy hasn't been tested against measurement."], "caution": "The crystal's structure or ground state is in some doubt; see the notes after the results.", "values": {"unscreened_plasma_energy_of_free_electrons_eV": 3.03, "lowest_plasmon_eV": 13.11, "interband_onset_eV": null, "reflectance_percent": {"450 nm": 46, "550 nm": 45, "633 nm": 40, "650 nm": 41}, "permittivity_at_633_nm": {"ε1": 6.3, "ε2": 12}, "interband_ε2": {"0.5 eV": 52, "0.75 eV": 27, "1 eV": 9.9, "1.25 eV": 7.9, "1.5 eV": 10, "2 eV": 12, "3 eV": 12, "5 eV": 9.6}, "colour_CIELAB": {"L*": 72, "a*": -4, "b*": -3, "C*": 4}, "sunlight_absorbed_by_an_opaque_piece_percent": 54, "daylight_through_a_10_nm_film_percent": 30, "absorption_of_a_small_sphere_in_water_um2_per_um3": {"400 to 700 nm": 15, "700 to 1350 nm": 8.5}, "mean_interband_ε2_from_800_to_2500_nm": 18}, "structure": {"cell": {"a": 4.472}, "sites": [["Sc", "3c", 0, 0.5, 0.5], ["Au", "1a", 0, 0, 0], ["C", "1b", 0.5, 0.5, 0.5]], "relaxed_in": "r²SCAN", "starting_structure": "a calculated one from the Open Quantum Materials Database"}, "ground_state": {"method": "r²SCAN", "program": "dft", "energy_above_hull_meV_per_atom": 39, "magnetic_order": "ferromagnetic"}, "notes_on_the_results": {"notes": ["The mean ε₁ first rises through zero at 1.14 eV, but with an ε₂ of 8.6 that is too damped to count as a plasmon. The lowest zero that is sharp, or has little loss, is the plasmon at 13.11 eV.", "Up to 8 eV, the mean ε₂ of the transitions between bands has local peaks of 52 at 0.5 eV, 15 at 2.4 eV and 11 at 4.8 eV. It is already over 1 at 0.3 eV, the lowest energy that is looked at, so no onset is given. A clear window, in which it stays under 1 just above the plasmon, is looked for only where the plasmon lies under 5 eV.", "Between 0.5 and 5 eV, a small sphere of it in water absorbs with its most prominent peak at 3.48 eV, where its cross-section for each volume is 40 μm² per μm³ and ε is 0.08 + 7.6i. The sphere's plasmon needs ε₁ near −3.5 and a small ε₂.", "The remaining notes are on the crystal's structure and ground state.", "The crystal lies 39 meV per atom above another structure of this formula, one from OQMD in space group Pnma.", "DFT often gives a metal weak moments that the real one lacks, so this one's may not be real."]}, "run_times": {"this_property": ["r²SCAN single point with independent-particle optics (5 atoms, 11×11×11 k-mesh, 71 bands, k·p interpolation between the k-points, spin-polarised): 37 s on 4 vCPUs (AMD EPYC)."]}}